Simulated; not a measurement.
{"formula": "FeCo", "space_group": "Fd-3m", "property": "optical response and colour of a metal", "method": {"name": "r²SCAN", "program": "dft", "known_error": "In our tests on 21 metals, its reflectance near 633 nm missed the measured one by 4 percentage points in the median, but by 19 to 28 in copper, TiN and AuAl₂, and in an earlier test by 38 in VN."}, "notes": ["The spectrum is that of independent particles, without local fields or spin–orbit coupling. The free electrons' damping isn't calculated, but taken as 0.1 eV. The transitions between bands are smeared by 0.1 eV, and their lifetimes, which would smooth peaks and dips, are left out.", "A reflectance is a flat surface's at normal incidence, and the colour is that of its mirror reflection in daylight. They and ε are means over polarisations. The film is free-standing and has that mean ε, and the sunlight is AM1.5G. The sphere is far smaller than the wavelength, and a value for a range is a mean over photon energy.", "These are the figures of the magnetic order that is given, and can change much with that order. The plasma energy and colour can be far off if the moments are false.", "The lowest plasmon is taken as the first energy at which ε₁ rises through zero with an ε₂ under 2, or under 5 if that zero is sharp. The strongest peak of energy loss can lie far higher.", "The remaining notes are on the crystal's structure and ground state.", "r²SCAN puts the magnetic metals Cr, Fe and Co too low in energy beside many of their compounds, so one that has been made can seem unstable, most of all where that element is among its competing phases.", "r²SCAN can give a metal moments that are too large, or that the real one lacks, and can choose the wrong order."], "values": {"unscreened_plasma_energy_of_free_electrons_eV": 7.3, "lowest_plasmon_eV": 6.96, "interband_onset_eV": null, "reflectance_percent": {"450 nm": 54, "550 nm": 59, "633 nm": 61, "650 nm": 60}, "permittivity_at_633_nm": {"ε1": -6.5, "ε2": 21}, "interband_ε2": {"0.5 eV": 37, "0.75 eV": 16, "1 eV": 16, "1.25 eV": 19, "1.5 eV": 19, "2 eV": 19, "3 eV": 14, "5 eV": 5.6}, "plasmonic_quality_−ε1/ε2_at_633_nm": 0.32, "colour_CIELAB": {"L*": 81, "a*": 1, "b*": 5, "C*": 5}, "sunlight_absorbed_by_an_opaque_piece_percent": 33, "daylight_through_a_10_nm_film_percent": 24, "absorption_of_a_small_sphere_in_water_um2_per_um3": {"400 to 700 nm": 16, "700 to 1350 nm": 5.1}, "mean_interband_ε2_from_800_to_2500_nm": 19}, "structure": {"origin_choice": 2, "cell": {"a": 5.663}, "sites": [["Fe", "8a", 0.125, 0.125, 0.125], ["Co", "8b", 0.375, 0.375, 0.375]], "relaxed_in": "r²SCAN", "starting_structure": "an ordered model of a disordered alloy, made by putting other elements into a structure from the Materials Project or the Crystallography Open Database and relaxing it with the learned potential PET-OMat"}, "ground_state": {"method": "r²SCAN", "program": "dft", "energy_above_hull_meV_per_atom": 120, "magnetic_order": "ferromagnetic"}, "notes_on_the_results": {"notes": ["With the transitions between bands, the lowest plasmon lies at 6.96 eV, where the mean ε₁ rises through zero and ε₂, with the free electrons' part, is 2.6. With such a loss a zero counts only if its width is under a fifth of its energy, and this one's width is 1.15 eV.", "Up to 8 eV, the mean ε₂ of the transitions between bands has local peaks of 20 at 1.9 eV and 7.0 at 7.5 eV. It is already over 1 at 0.3 eV, the lowest energy that is looked at, so no onset is given. A clear window, in which it stays under 1 just above the plasmon, is looked for only where the plasmon lies under 5 eV.", "The absorption of a small sphere of it in water has no strong, clear peak between 0.5 and 5 eV, but rises to 82 μm² per μm³ by 5 eV. The sphere's plasmon needs ε₁ near −3.5 and a small ε₂.", "The remaining notes are on the crystal's structure and ground state.", "The crystal lies 120 meV per atom above another structure of this formula, a measured one (COD 9004229) in space group Pm-3m."]}, "run_times": {"this_property": ["r²SCAN single point with independent-particle optics (4 atoms, 17×17×17 k-mesh, 36 empty bands, spin-polarised): 5.0 min on 4 vCPUs (AMD EPYC)."]}}